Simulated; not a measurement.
{"material": "amorphous Zr₀.₈Hf₀.₂O₂ on monolayer MoTe₂", "family": "amorphous insulators on monolayer channels", "design": {"channel": "MoTe2", "host": "Zr", "guest": "Hf", "share": 0.2, "nitrogen": 0}, "what": "one periodic stack of amorphous Zr₀.₈Hf₀.₂O₂ and monolayer MoTe₂, with two interfaces", "formula": "Hf9Mo12Zr36H8O94Te24", "method": "A stack is periodic, with one perfect trigonal prismatic sheet of 12 formula units between the two faces of a film of the insulator. The film was melted and quenched alone by the learned potential PET-MAD, with every mass set to 25 u, and four hydrogens on each face, which extra anions balance (two H₂O in an oxide). Restraints kept it within 21 Å, the anions apart, and each hydrogen on an anion near its face. That potential, with D3's dispersion, laid the sheet on the film and set the stack's height. Then r²SCAN+rVV10 relaxed its atoms for up to about eight steps at Γ, and r²SCAN at one other k-point lined up the sheet and the film's middle by the potentials at their atoms. The insulator's edges are medians over 6 cells of the glass alone, which PET-MAD quenched and r²SCAN relaxed. They are from PBE0 with 1/ε∞ of exact exchange, in one snapshot of PET-MAD's zero-point and 300 K vibrations. The sheet is cut from the 2H crystal, as r²SCAN+rVV10 relaxes that. Its edges are the free sheet's in HSE06, each moved as spin–orbit coupling moves r²SCAN's. The code is our DFT code, but for the crystal, the spin–orbit shifts and the glass's ε∞, which are VASP's.", "check_against_measurements": {"summary": "This method failed its check, against 20 barriers for holes by photoemission on MoS₂ and WS₂ of one or more layers. A change of insulator was 1.31 eV off (root mean square), where 0.5 was allowed and predicting no change gives 1.28. The values were 1.0 eV off, and the worst, one each of TiO₂ and ZnO, 2.5 eV. Three changes of channel on silica were 0.95 eV off, against 0.57. Six conduction edges by internal photoemission were from 0.4 eV too low to 1.4 eV too high. These figures are from before hydrogen was tethered to the anions in the melt. The channel's gap, which the barrier for electrons subtracts, is unchecked, as are the density, the permittivity and the bonds.", "properties": {}}, "caveats": ["The barriers rest on the dipoles of the film's faces, which the potential and the assumed amount of hydrogen set, and the standard errors leave that out. The potential feels no long-range field, and nothing keeps a film unpolarised. So a stack's barriers are for the film's middle, between faces whose own can differ by 2 eV. An insulator that is grown on a sheet may meet it quite differently, and its screening of the sheet's gap isn't included.", "A stack has a gap if r²SCAN gives it over 0.3 eV at its one k-point. The others are averaged in, and the mean is unsound if they are the majority.", "By our own rule, a cell is partly crystallised if its cations' strongest Bragg peak is over half a perfect crystal's. Glassy ones have 0.15 to 0.4 of it, and some lie between.", "The hybrid's gaps of these glasses can miss those of real films by about 2 eV either way. Silica's is 9.9 eV against a measured 8.9 (Afanas'ev and Stesmans, 2000).", "The quick quench leaves defects in some films, such as molecules of water, or silicon with under four anions."], "this_stack": {"electron_barrier_ev": 1.54, "hole_barrier_ev": 2.61, "r2scan_gap_at_one_k_point_ev": 1.495}, "mean_of_all_stacks": {"electron_barrier_ev": 1.319, "hole_barrier_ev": 2.832, "percent_with_a_gap": 100.0}, "partly_crystallised": false, "strongest_bragg_peak_of_the_cations": 0.3, "closest_pair_across_without_hydrogen": {"atoms": "Te–O", "angstrom": 2.83}, "hydrogens_on_no_anion": 0, "quench_ps": 13.8, "structure_from_learned_potential": {"lattice_angstrom": [[12.271, 0.0, 0.0], [-6.135, 10.627, 0.0], [0.0, 0.0, 24.134]], "sites_fractional": [["Mo", 0.1526, 0.6644, 0.0654], ["Te", 0.8193, 0.3293, 0.9917], ["Te", 0.8173, 0.3308, 0.1401], ["Mo", 0.3192, 0.9977, 0.065], ["Te", 0.9857, 0.6638, 0.9901], ["Te", 0.9855, 0.666, 0.1386], ["Mo", 0.1505, 0.1621, 0.0668], ["Te", 0.8182, 0.8309, 0.9909], ["Te", 0.8179, 0.8299, 0.1388], ["Mo", 0.3179, 0.4977, 0.0671], ["Te", 0.9858, 0.1647, 0.9922], ["Te", 0.985, 0.1629, 0.1416], ["Mo", 0.4858, 0.8305, 0.0655], ["Te", 0.152, 0.496, 0.9922], ["Te", 0.1515, 0.499, 0.1412], ["Mo", 0.4856, 0.3297, 0.0652], ["Te", 0.1529, 0.9987, 0.9905], ["Te", 0.1522, 0.9953, 0.1398], ["Mo", 0.6512, 0.6628, 0.0649], ["Te", 0.3146, 0.3291, 0.9939], ["Te", 0.3204, 0.3302, 0.1398], ["Mo", 0.8186, 0.9979, 0.0657], ["Te", 0.4835, 0.6617, 0.991], ["Te", 0.4867, 0.6647, 0.1403], ["Mo", 0.6511, 0.1636, 0.0655], ["Te", 0.3195, 0.8305, 0.9911], ["Te", 0.3193, 0.8311, 0.1398], ["Mo", 0.8187, 0.4973, 0.0651], ["Te", 0.4849, 0.164, 0.99], ["Te", 0.4847, 0.1635, 0.1398], ["Mo", 0.9859, 0.8316, 0.0646], ["Te", 0.6512, 0.4957, 0.9903], ["Te", 0.6521, 0.4971, 0.1394], ["Mo", 0.9857, 0.3308, 0.067], ["Te", 0.6519, 0.9973, 0.991], ["Te", 0.6516, 0.9973, 0.1398], ["O", 0.7953, 0.3869, 0.4075], ["Zr", 0.7774, 0.0003, 0.7436], ["O", 0.038, 0.3782, 0.5887], ["O", 0.2352, 0.8768, 0.4141], ["Hf", 0.4936, 0.5077, 0.6414], ["O", 0.1977, 0.4387, 0.4797], ["Zr", 0.0656, 0.2858, 0.521], ["O", 0.4542, 0.9883, 0.7931], ["O", 0.1372, 0.9098, 0.572], ["O", 0.9518, 0.0689, 0.6908], ["O", 0.2312, 0.2683, 0.5191], ["O", 0.4719, 0.4469, 0.5614], ["O", 0.4576, 0.8496, 0.6918], ["Zr", 0.3643, 0.151, 0.3446], ["Zr", 0.9474, 0.5568, 0.4486], ["Zr", 0.6114, 0.1703, 0.7728], ["O", 0.5032, 0.3526, 0.6664], ["O", 0.083, 0.8581, 0.8373], ["Hf", 0.404, 0.1596, 0.6619], ["O", 0.765, 0.1159, 0.3986], ["O", 0.87, 0.0579, 0.277], ["O", 0.2434, 0.1754, 0.39], ["Zr", 0.727, 0.4944, 0.7987], ["O", 0.009, 0.9372, 0.3573], ["O", 0.1716, 0.7353, 0.3041], ["O", 0.6618, 0.065, 0.7241], ["O", 0.6126, 0.8555, 0.7887], ["O", 0.7563, 0.935, 0.5445], ["O", 0.0762, 0.6755, 0.5163], ["Zr", 0.7985, 0.7329, 0.4458], ["Zr", 0.4166, 0.8036, 0.7711], ["Hf", 0.1512, 0.8556, 0.4918], ["Zr", 0.9409, 0.8606, 0.7892], ["Zr", 0.4026, 0.2785, 0.8165], ["Zr", 0.2496, 0.4707, 0.7539], ["O", 0.5714, 0.1183, 0.4679], ["O", 0.9092, 0.8606, 0.6261], ["O", 0.9755, 0.857, 0.254], ["O", 0.4263, 0.3653, 0.8892], ["Zr", 0.3768, 0.4341, 0.4905], ["O", 0.997, 0.1632, 0.4559], ["Zr", 0.6115, 0.6816, 0.7804], ["O", 0.7673, 0.3638, 0.7438], ["O", 0.2066, 0.0811, 0.6482], ["O", 0.1174, 0.0108, 0.7565], ["O", 0.5363, 0.4319, 0.4626], ["O", 0.9598, 0.7765, 0.7187], ["O", 0.699, 0.5591, 0.616], ["Zr", 0.271, 0.9702, 0.7897], ["O", 0.4284, 0.624, 0.4871], ["O", 0.2609, 0.3069, 0.7828], ["O", 0.1076, 0.4324, 0.8043], ["O", 0.922, 0.4412, 0.5159], ["Zr", 0.382, 0.6947, 0.6382], ["O", 0.7092, 0.9294, 0.6621], ["O", 0.9934, 0.7662, 0.437], ["O", 0.9174, 0.2172, 0.7498], ["Zr", 0.0818, 0.1548, 0.7525], ["O", 0.5829, 0.3065, 0.812], ["Zr", 0.8722, 0.1866, 0.33], ["O", 0.1199, 0.5771, 0.4145], ["Zr", 0.6506, 0.4888, 0.5321], ["O", 0.133, 0.0161, 0.4838], ["O", 0.0514, 0.6855, 0.6445], ["O", 0.785, 0.8271, 0.7395], ["Zr", 0.7894, 0.7114, 0.675], ["Zr", 0.1153, 0.6722, 0.7262], ["Zr", 0.7028, 0.3975, 0.6667], ["O", 0.9749, 0.5843, 0.7876], ["Hf", 0.5506, 0.4525, 0.3753], ["O", 0.2236, 0.3797, 0.2549], ["O", 0.2422, 0.7784, 0.7958], ["O", 0.9712, 0.3698, 0.3259], ["O", 0.5148, 0.6621, 0.5997], ["Hf", 0.5893, 0.0074, 0.6447], ["O", 0.0357, 0.1339, 0.5763], ["O", 0.6781, 0.6386, 0.3892], ["O", 0.682, 0.6911, 0.511], ["O", 0.4168, 0.6273, 0.7883], ["O", 0.3113, 0.1065, 0.8464], ["Zr", 0.9858, 0.3045, 0.671], ["O", 0.862, 0.1946, 0.5147], ["O", 0.8572, 0.4215, 0.625], ["O", 0.3788, 0.1806, 0.5698], ["O", 0.9551, 0.5984, 0.3599], ["O", 0.8601, 0.9253, 0.4409], ["Zr", 0.1888, 0.1054, 0.5626], ["O", 0.7574, 0.5508, 0.7178], ["O", 0.2285, 0.6312, 0.5952], ["Zr", 0.2413, 0.3342, 0.3343], ["O", 0.4713, 0.0526, 0.368], ["O", 0.6381, 0.1079, 0.5719], ["O", 0.2359, 0.5079, 0.3424], ["Zr", 0.0943, 0.8837, 0.6553], ["O", 0.5928, 0.9061, 0.4672], ["O", 0.2126, 0.8723, 0.7088], ["O", 0.3831, 0.7618, 0.4023], ["O", 0.3478, 0.9416, 0.505], ["O", 0.3509, 0.5167, 0.6732], ["O", 0.1414, 0.3116, 0.6991], ["Zr", 0.9155, 0.3678, 0.7908], ["O", 0.7536, 0.208, 0.8211], ["O", 0.7274, 0.2354, 0.3164], ["Zr", 0.012, 0.0262, 0.2868], ["O", 0.596, 0.2061, 0.6778], ["Hf", 0.573, 0.777, 0.5301], ["Zr", 0.1014, 0.5599, 0.3284], ["O", 0.5324, 0.2785, 0.387], ["O", 0.372, 0.4521, 0.4009], ["Zr", 0.2927, 0.5834, 0.421], ["Zr", 0.8658, 0.0058, 0.6135], ["O", 0.5004, 0.8526, 0.5865], ["Zr", 0.8139, 0.4337, 0.3214], ["O", 0.4277, 0.0246, 0.6233], ["O", 0.679, 0.4692, 0.3164], ["Zr", 0.483, 0.1038, 0.5434], ["Hf", 0.6472, 0.2055, 0.3965], ["O", 0.8282, 0.4406, 0.8559], ["Zr", 0.0463, 0.5613, 0.5836], ["O", 0.2645, 0.6468, 0.7181], ["O", 0.0489, 0.1829, 0.3491], ["Zr", 0.1125, 0.8277, 0.3505], ["O", 0.2336, 0.9887, 0.3144], ["Hf", 0.0612, 0.0648, 0.4195], ["O", 0.9581, 0.5178, 0.259], ["Zr", 0.7998, 0.2814, 0.565], ["O", 0.5591, 0.4985, 0.7981], ["O", 0.6023, 0.6413, 0.6993], ["O", 0.3838, 0.1407, 0.7437], ["O", 0.0214, 0.4641, 0.7088], ["O", 0.6493, 0.3268, 0.5567], ["Hf", 0.7867, 0.0321, 0.4698], ["O", 0.7847, 0.6882, 0.8189], ["O", 0.1919, 0.1662, 0.2693], ["Zr", 0.4328, 0.9292, 0.4311], ["O", 0.8021, 0.5754, 0.4819], ["O", 0.4073, 0.3342, 0.3179], ["O", 0.9283, 0.0219, 0.8008], ["O", 0.8301, 0.1699, 0.6287], ["H", 0.2177, 0.2269, 0.2393], ["H", 0.8918, 0.7852, 0.2529], ["H", 0.9731, 0.5954, 0.2422], ["H", 0.2529, 0.4672, 0.2482], ["H", 0.0806, 0.8102, 0.8693], ["H", 0.4678, 0.4552, 0.8857], ["H", 0.7694, 0.3648, 0.8753], ["H", 0.0077, 0.621, 0.8233]]}, "structure_after_r2scan": {"lattice_angstrom": [[12.271, 0.0, 0.0], [-6.135, 10.627, 0.0], [0.0, 0.0, 24.134]], "sites_fractional": [["Mo", 0.134, 0.6318, 0.06], ["Te", 0.8053, 0.3018, 0.9896], ["Te", 0.8038, 0.3026, 0.1329], ["Mo", 0.3057, 0.9767, 0.0601], ["Te", 0.9729, 0.6382, 0.9843], ["Te", 0.973, 0.6387, 0.1349], ["Mo", 0.1297, 0.1277, 0.0622], ["Te", 0.8054, 0.8049, 0.9884], ["Te", 0.8049, 0.8029, 0.1323], ["Mo", 0.3038, 0.4743, 0.0607], ["Te", 0.9717, 0.1367, 0.9856], ["Te", 0.9711, 0.1356, 0.138], ["Mo", 0.4784, 0.8032, 0.0601], ["Te", 0.1377, 0.4686, 0.9847], ["Te", 0.139, 0.4723, 0.1365], ["Mo", 0.4787, 0.3027, 0.0598], ["Te", 0.1385, 0.9713, 0.9847], ["Te", 0.1393, 0.9688, 0.137], ["Mo", 0.6333, 0.63, 0.0601], ["Te", 0.2996, 0.2977, 0.9901], ["Te", 0.3064, 0.3021, 0.132], ["Mo", 0.8045, 0.9765, 0.0613], ["Te", 0.4711, 0.6347, 0.9847], ["Te", 0.4721, 0.6358, 0.1358], ["Mo", 0.6312, 0.1291, 0.0607], ["Te", 0.3062, 0.8041, 0.9878], ["Te", 0.3065, 0.8041, 0.1322], ["Mo", 0.8061, 0.4762, 0.0604], ["Te", 0.4722, 0.1366, 0.9836], ["Te", 0.4714, 0.1366, 0.1364], ["Mo", 0.9783, 0.8049, 0.0602], ["Te", 0.64, 0.4695, 0.9841], ["Te", 0.6391, 0.4696, 0.136], ["Mo", 0.9782, 0.3032, 0.0617], ["Te", 0.6391, 0.9701, 0.9845], ["Te", 0.6369, 0.9689, 0.1369], ["O", 0.7837, 0.3791, 0.4131], ["Zr", 0.7863, 0.0124, 0.7472], ["O", 0.0474, 0.382, 0.5914], ["O", 0.2289, 0.8795, 0.4096], ["Hf", 0.4997, 0.5248, 0.644], ["O", 0.2008, 0.4415, 0.4835], ["Zr", 0.0696, 0.2867, 0.5242], ["O", 0.4627, 0.0068, 0.7923], ["O", 0.1452, 0.9116, 0.5694], ["O", 0.9583, 0.0807, 0.6924], ["O", 0.2394, 0.2704, 0.519], ["O", 0.4744, 0.461, 0.5644], ["O", 0.4792, 0.8638, 0.6928], ["Zr", 0.3634, 0.1547, 0.3422], ["Zr", 0.9408, 0.5502, 0.4497], ["Zr", 0.6244, 0.1883, 0.7761], ["O", 0.5106, 0.3663, 0.6643], ["O", 0.0959, 0.8753, 0.8374], ["Hf", 0.4163, 0.1709, 0.6602], ["O", 0.7611, 0.1192, 0.405], ["O", 0.861, 0.0553, 0.2808], ["O", 0.2427, 0.1783, 0.3887], ["Zr", 0.7392, 0.5107, 0.7998], ["O", 0.0102, 0.9484, 0.3587], ["O", 0.1549, 0.7273, 0.3024], ["O", 0.6739, 0.0819, 0.7279], ["O", 0.6208, 0.8714, 0.7917], ["O", 0.7575, 0.9386, 0.5486], ["O", 0.0609, 0.6737, 0.5176], ["Zr", 0.8002, 0.7374, 0.4444], ["Zr", 0.4272, 0.8215, 0.7716], ["Hf", 0.1428, 0.8496, 0.4874], ["Zr", 0.9523, 0.8779, 0.7911], ["Zr", 0.4108, 0.3018, 0.8148], ["Zr", 0.2414, 0.4869, 0.7518], ["O", 0.5398, 0.0933, 0.4693], ["O", 0.9175, 0.87, 0.628], ["O", 0.9812, 0.851, 0.268], ["O", 0.4253, 0.386, 0.8873], ["Zr", 0.3807, 0.4403, 0.4924], ["O", 0.9996, 0.1731, 0.4562], ["Zr", 0.6145, 0.6947, 0.7836], ["O", 0.7831, 0.3747, 0.7448], ["O", 0.2188, 0.0888, 0.6442], ["O", 0.1246, 0.0309, 0.7587], ["O", 0.5405, 0.4394, 0.466], ["O", 0.9706, 0.7901, 0.7208], ["O", 0.7034, 0.5836, 0.6184], ["Zr", 0.2806, 0.9918, 0.7896], ["O", 0.4297, 0.6298, 0.4883], ["O", 0.2675, 0.326, 0.7801], ["O", 0.1119, 0.4377, 0.8111], ["O", 0.9268, 0.4395, 0.5179], ["Zr", 0.3873, 0.7125, 0.6392], ["O", 0.7181, 0.9417, 0.6645], ["O", 0.9897, 0.7663, 0.4326], ["O", 0.9247, 0.2299, 0.752], ["Zr", 0.0875, 0.1751, 0.7549], ["O", 0.5912, 0.3236, 0.8105], ["Zr", 0.8608, 0.1826, 0.3344], ["O", 0.1188, 0.5791, 0.4173], ["Zr", 0.6575, 0.5096, 0.5357], ["O", 0.1368, 0.0168, 0.4817], ["O", 0.0602, 0.6957, 0.6459], ["O", 0.793, 0.8404, 0.7426], ["Zr", 0.7965, 0.7239, 0.6792], ["Zr", 0.1228, 0.6927, 0.7303], ["Zr", 0.7115, 0.4106, 0.6638], ["O", 0.9795, 0.597, 0.7911], ["Hf", 0.5472, 0.4528, 0.3783], ["O", 0.2296, 0.3844, 0.2547], ["O", 0.2501, 0.7953, 0.7967], ["O", 0.9618, 0.3655, 0.3329], ["O", 0.5227, 0.684, 0.6031], ["Hf", 0.6123, 0.0315, 0.6492], ["O", 0.0427, 0.1317, 0.5748], ["O", 0.6747, 0.6408, 0.3904], ["O", 0.6855, 0.6985, 0.5113], ["O", 0.4218, 0.6426, 0.7865], ["O", 0.3238, 0.1293, 0.845], ["Zr", 0.9814, 0.3211, 0.674], ["O", 0.8648, 0.1934, 0.5215], ["O", 0.8807, 0.4233, 0.6339], ["O", 0.3886, 0.1551, 0.5636], ["O", 0.9453, 0.5856, 0.3631], ["O", 0.8657, 0.9314, 0.4436], ["Zr", 0.2024, 0.1075, 0.559], ["O", 0.7669, 0.5608, 0.7176], ["O", 0.2352, 0.6431, 0.5932], ["Zr", 0.2398, 0.3362, 0.3338], ["O", 0.4676, 0.0536, 0.3644], ["O", 0.6368, 0.1255, 0.5727], ["O", 0.2265, 0.5018, 0.3449], ["Zr", 0.1006, 0.8908, 0.6529], ["O", 0.6001, 0.907, 0.4675], ["O", 0.2172, 0.888, 0.7099], ["O", 0.3839, 0.7565, 0.3968], ["O", 0.3257, 0.8889, 0.5014], ["O", 0.3552, 0.5338, 0.6733], ["O", 0.1409, 0.3272, 0.699], ["Zr", 0.9238, 0.3806, 0.797], ["O", 0.7621, 0.2208, 0.8258], ["O", 0.7163, 0.2282, 0.322], ["Zr", 0.0058, 0.0301, 0.2878], ["O", 0.6081, 0.2216, 0.6777], ["Hf", 0.5752, 0.7844, 0.5295], ["Zr", 0.0925, 0.5554, 0.3305], ["O", 0.5224, 0.2754, 0.3911], ["O", 0.3711, 0.4541, 0.4027], ["Zr", 0.29, 0.5818, 0.4223], ["Zr", 0.876, 0.0145, 0.6159], ["O", 0.4976, 0.8748, 0.5815], ["Zr", 0.8047, 0.4247, 0.3244], ["O", 0.433, 0.0218, 0.6353], ["O", 0.6733, 0.4644, 0.3204], ["Zr", 0.4554, 0.032, 0.5496], ["Hf", 0.6333, 0.1983, 0.4024], ["O", 0.8341, 0.4525, 0.8582], ["Zr", 0.0538, 0.5686, 0.5848], ["O", 0.2754, 0.6721, 0.7175], ["O", 0.0461, 0.1839, 0.3488], ["Zr", 0.1021, 0.8313, 0.3435], ["O", 0.2342, 0.99, 0.3126], ["Hf", 0.0637, 0.0735, 0.4203], ["O", 0.946, 0.5044, 0.2618], ["Zr", 0.8051, 0.2901, 0.5683], ["O", 0.5686, 0.514, 0.8], ["O", 0.6085, 0.653, 0.7031], ["O", 0.3893, 0.1572, 0.7407], ["O", 0.0508, 0.4858, 0.7166], ["O", 0.6881, 0.3771, 0.5733], ["Hf", 0.7908, 0.0353, 0.4737], ["O", 0.7959, 0.7003, 0.8194], ["O", 0.1892, 0.1667, 0.27], ["Zr", 0.4137, 0.9184, 0.4235], ["O", 0.8031, 0.5811, 0.482], ["O", 0.4081, 0.3395, 0.3188], ["O", 0.9347, 0.0365, 0.8033], ["O", 0.8262, 0.1762, 0.6325], ["H", 0.219, 0.2254, 0.239], ["H", 0.9439, 0.7914, 0.2383], ["H", 0.9609, 0.5789, 0.2417], ["H", 0.2616, 0.4716, 0.2458], ["H", 0.0993, 0.8216, 0.8656], ["H", 0.4743, 0.4761, 0.8841], ["H", 0.7764, 0.3791, 0.8795], ["H", 0.0066, 0.6303, 0.8279]]}, "definitions": "The barrier for holes is the channel's valence edge less the insulator's, and that for electrons is the insulator's conduction edge less the channel's. By our own rule, the glass's valence edge passes over one filled level for every 20 anions, which in oxides usually puts it 0.2 to 0.7 eV under the highest, and with nitrogen can put it further. Its conduction edge passes over up to as many empty levels that are spread over fewer than ten atoms.", "run_times": ["r²SCAN and HSE06 on the channel in our DFT code, 2 runs (3 to 12 atoms): 17 to 235 s each on 16 vCPUs (AMD EPYC, Intel Xeon).", "melt, quench and vibrations of the glass with PET-MAD, 6 runs (105 atoms): 776 to 2,480 s each on 4 vCPUs (AMD EPYC, Intel Xeon).", "r²SCAN relaxation of the glass in our DFT code, 6 runs (105 atoms): 126 to 591 s each on 16 vCPUs (AMD EPYC, Intel Xeon).", "levels of the glass in our DFT code, once with HSE06 and twice with dielectric-dependent PBE0, 6 runs (105 atoms): 230 to 538 s each on 16 vCPUs (AMD EPYC, Intel Xeon).", "melt and quench of the film with PET-MAD, 16 runs (147 atoms): 1,835 to 2,828 s each on 4 vCPUs (AMD EPYC).", "relaxation of the sheet on the film with PET-MAD and D3, 16 runs (183 atoms): 427 to 853 s each on 4 vCPUs (AMD EPYC).", "r²SCAN+rVV10 relaxation of the stack in our DFT code, 16 runs (183 atoms): 110 to 487 s each on 16 vCPUs (AMD EPYC, Intel Xeon)."]}